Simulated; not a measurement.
{"material": "amorphous Hf₇₅Si₂₅ oxynitride with 50% N", "nominal_atomic_percent": {"Hf": 28.85, "N": 30.77, "O": 30.77, "Si": 9.62}, "how_its_cells_were_made": "The learned potential PET-MAD-S 1.6 cooled 6 melts of about 104 atoms (starting temperature 4400 to 4500 K) at 96 to 99 K/ps, with its pressure corrected to DFT's, to 45% of their starting temperature, and then to 300 K in a few ps. VASP, in r²SCAN+rVV10 without spin, then relaxed each glass's atoms and volume at 0 K. Springs kept the hot anions from pairing. So fast a quench leaves more disorder than a real glass has, and the composition may really crystallise or unmix.", "cell": "Number 4 of 6. One cell's values scatter about the glass's.", "atoms_in_the_cell": {"Hf": 30, "N": 32, "O": 32, "Si": 10}, "structure": {"method": "A learned potential's quench, last relaxed in r²SCAN+rVV10 by our DFT code.", "cubic_cell_side_angstrom": 10.959, "positions_angstrom": {"Hf": [[3.36, 5.03, 7.4], [5.73, 7.19, 6.7], [10.13, 2.21, 5.72], [2.35, 7.63, 5.37], [4.78, 6.96, 3.28], [10.96, 5.1, 7.04], [9.21, 5.57, 10.8], [1.6, 0.21, 6.54], [1.44, 2.58, 8.77], [4.2, 10.07, 4.94], [7.22, 9.54, 3.97], [6.06, 0.64, 1.5], [6.7, 5.05, 8.98], [8.73, 7.57, 8.17], [9.23, 2.23, 0.08], [1.88, 3.54, 5.15], [8.28, 4.88, 5.59], [5.16, 4.12, 4.48], [4.87, 2.09, 7.58], [7.0, 1.7, 4.4], [6.89, 10.35, 7.05], [9.82, 0.3, 3.12], [9.94, 10.75, 8.91], [1.07, 6.26, 9.78], [2.84, 10.82, 9.86], [6.79, 3.78, 1.43], [8.55, 9.37, 0.61], [3.8, 7.53, 9.13], [1.28, 6.66, 2.28], [10.3, 3.45, 2.95]], "N": [[1.47, 4.61, 8.57], [6.51, 8.67, 8.36], [6.48, 5.34, 2.81], [8.94, 4.09, 1.4], [3.6, 8.43, 3.94], [6.85, 3.48, 5.34], [7.99, 10.63, 2.31], [10.73, 0.1, 5.55], [3.94, 3.43, 6.24], [8.96, 2.08, 3.91], [9.24, 8.88, 4.52], [5.95, 9.08, 5.66], [1.05, 2.43, 6.73], [7.48, 6.16, 7.01], [4.36, 0.75, 0.28], [4.9, 6.06, 5.08], [10.24, 6.2, 8.83], [3.23, 5.99, 2.36], [8.01, 0.03, 5.32], [5.78, 4.62, 10.78], [8.55, 3.8, 9.7], [0.61, 7.32, 4.06], [10.45, 4.25, 4.92], [9.23, 3.68, 7.03], [3.46, 3.62, 0.85], [1.82, 5.46, 6.0], [2.6, 9.49, 6.16], [4.23, 9.34, 9.84], [0.73, 2.16, 3.96], [5.04, 5.96, 8.33], [9.02, 9.56, 7.35], [5.93, 2.43, 2.78]], "O": [[6.62, 9.88, 0.02], [0.13, 6.15, 0.59], [3.23, 5.88, 10.32], [10.31, 9.48, 1.65], [10.35, 1.67, 1.7], [2.15, 1.8, 10.5], [8.62, 1.26, 8.01], [2.66, 1.53, 2.17], [7.27, 1.92, 0.51], [6.7, 7.88, 2.92], [3.12, 1.1, 8.08], [7.78, 6.54, 9.79], [9.11, 0.18, 10.69], [6.67, 3.07, 8.1], [1.09, 10.62, 2.88], [3.88, 3.56, 9.06], [5.55, 0.89, 6.1], [8.47, 7.05, 1.32], [9.41, 8.85, 9.8], [1.87, 7.9, 9.16], [0.94, 10.78, 8.43], [8.79, 6.34, 3.91], [5.88, 0.25, 8.67], [2.82, 0.77, 4.71], [1.17, 4.44, 2.33], [3.5, 7.26, 7.1], [10.63, 1.99, 9.49], [9.96, 6.82, 6.21], [1.31, 10.43, 0.11], [1.81, 8.35, 1.47], [5.58, 10.75, 3.42], [3.31, 3.63, 3.61]], "Si": [[9.4, 10.05, 5.77], [1.84, 1.04, 3.42], [5.83, 9.76, 9.53], [0.95, 9.7, 1.47], [2.83, 4.36, 2.23], [7.66, 6.53, 2.65], [3.26, 1.93, 0.73], [4.14, 4.47, 10.47], [8.35, 2.88, 8.26], [10.0, 7.38, 4.64]]}}, "density": {"method": "The volume that VASP's r²SCAN+rVV10 gave after the learned potential's quench.", "known_error": "It was 4% from the measured density (root mean square) in 45 oxide glasses and dense films.", "g_per_cm3": 8.32}, "thermal_conductivity": {"method": "Calculated by the harmonic theory of Allen and Feldman, in r²SCAN+rVV10 without spin, by our plane-wave PAW DFT code. That relaxed the cell's atoms again at its volume, to 0.003 eV/Å, and found its force constants by perturbation theory, at 500 eV and Γ. They were interpolated to 4×4×4 wavevectors, with the long-ranged forces of the Born charges. A mode's diffusivity sums its couplings to the others by the heat flux, and we gave that sum's delta function a Gaussian's standard deviation of 1.2 meV, which is four spacings of the lower half of the modes. The modes have Bose–Einstein statistics, and the structure is frozen at every temperature. Anharmonicity, the long free paths of sound waves, any electrons' heat and a film's interfaces are left out.", "known_error": "It usually reads low, and it failed its check on films. For about 55 bulk oxide glasses at room temperature, it gave a median 0.8 of the measured value, and 0.65 to 1.1 for eight in ten. About a quarter of those were measured as diffusivities, which we multiplied by our own heat capacities. For 19 oxide and nitride films the median was 0.8 too, but that range was 0.5 to 1.6, and it predicted the changes between one laboratory's films no better than assuming none. In–Zn and In–Ga–Zn oxides read 0.45 to 0.75, and no oxide of Hf or Zr could be checked. Other temperatures are nearly unchecked, and the cold values can be much lower still, as Si₃N₄'s was at 100 K.", "at_300_k_w_per_m_k": 0.687, "along_x_y_and_z_at_300_k_w_per_m_k": [0.7, 0.661, 0.699], "by_temperature_w_per_m_k": {"100 K": 0.339, "150 K": 0.46, "200 K": 0.557, "250 K": 0.631, "300 K": 0.687, "400 K": 0.759, "500 K": 0.801, "600 K": 0.826}}, "dielectric_response": {"method": "Perturbation theory in r²SCAN+rVV10 by our DFT code, on a shifted 2×2×2 mesh, with the ions' part from the harmonic modes at Γ. One soft mode can dominate that part in a cell.", "known_error": "These weren't themselves checked against measurements. In 356 oxide cells both constants were a median 2% above those of a method in VASP, whose static constant erred by about 25% against measured oxides. That one was 1.6 to 1.8 times too high for five of nine films with much La or Zr, and only 0.4 to 0.6 of the four highest measured constants, those of Nb₂O₅, SrTa₂O₆, LaLuO₃ and a bismuth borate.", "electronic_dielectric_constant": 5.19, "static_dielectric_constant": 20.5, "mean_born_charges_e": {"Hf": 4.7, "N": -3.05, "O": -2.47, "Si": 3.56}}, "run_times": ["r²SCAN+rVV10 relaxation, perturbation theory with a field and Allen–Feldman sums in our DFT code (104 atoms): 969 s on 16 vCPUs (AMD EPYC)."]}